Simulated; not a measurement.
{"formula": "Er2(C2O4)(HPO3)2·4H2O", "space_group": "P-1", "property": "effective masses", "method": {"name": "r²SCAN without spin–orbit coupling or phonons, as the bare bands' conductivity masses, averaged over each edge's carriers at 300 K", "program": "Our DFT code and BoltzTraP2 26.3.1"}, "notes": ["A carrier's mass is the harmonic mean over directions.", "The distance to the next band is the least at one k-point, among the states within 0.1 eV of the edge.", "A density-of-states mass gives the effective density of states at 300 K, and can lie under the conductivity mass where a band isn't parabolic.", "Real 4f levels, which are left out, can lie within the gap, and then take the place of a band edge.", "Values are capped at 50 mₑ. A heavier mass is only rough, and the interpolation's noise can make it far too light.", "Coordinates of k are in the reciprocal axes of the conventional cell.", "The remaining notes are on the crystal's structure and ground state.", "Er is calculated as trivalent, with its 4f electrons held in the core, so their moment and levels are left out. Its PAW file is pslibrary's, regenerated with an added f projector that was set by agreement with VASP.", "The gap in r²SCAN is usually too narrow, but the 4f levels that are left out, above all Pr's and Tb's, can really lie inside a wide gap, and make the real one narrower still."], "caution": "Some of these results are doubtful; see the notes after them.", "structure": {"cell": {"a": 6.395, "b": 6.801, "c": 7.5, "alpha": 110.76, "beta": 94.67, "gamma": 91}, "sites": [["Er", "2i", 0.1228, 0.2211, 0.4338], ["H", "2i", 0.1655, 0.5162, 0.8169], ["H", "2i", 0.275, 0.3202, 0.8519], ["H", "2i", 0.391, 0.7094, 0.2957], ["H", "2i", 0.5465, 0.152, 0.9314], ["H", "2i", 0.5435, 0.7628, 0.8722], ["C", "2i", 0.0646, 0.9074, 0.0011], ["P", "2i", 0.3327, 0.747, 0.4794], ["O", "2i", 0.0597, 0.7553, 0.8448], ["O", "2i", 0.1642, 0.9227, 0.1559], ["O", "2i", 0.1796, 0.5671, 0.4702], ["O", "2i", 0.1987, 0.9428, 0.5371], ["O", "2i", 0.2002, 0.3688, 0.7567], ["O", "2i", 0.4229, 0.212, 0.9926], ["O", "2i", 0.4672, 0.2289, 0.3897]], "relaxed_in": "r²SCAN", "starting_structure": "a measured one from the Crystallography Open Database"}, "values": {"electron_mass_mₑ": 12, "electron_masses_by_direction_mₑ": {"at 11° from [011]": 6.7, "at 11° from the normal to the bc plane": 11, "at 6° from [01−1]": "over 50"}, "electron_density_of_states_mass_mₑ": 11, "effective_density_of_conduction_states_at_300_K_per_cm3": 8.6e+20, "conduction_bottom_at": "zone-boundary point k = (0, 0.5, −0.5)", "distance_to_the_next_conduction_band_eV": 2.48, "hole_mass_mₑ": 12, "hole_masses_by_direction_mₑ": {"at 12° from c": 5.1, "at 25° from [1−1−1]": 27, "at 24° from [110]": 50}, "hole_density_of_states_mass_mₑ": 12, "effective_density_of_valence_states_at_300_K_per_cm3": 9.9e+20, "valence_top_at": "zone-boundary point k = (0.5, −0.5, 0)", "distance_to_the_next_valence_band_eV": 0.04}, "ground_state": {"method": "r²SCAN", "program": "our DFT code", "energy_above_hull_meV_per_atom": 114, "magnetic_order_without_4f_moments": "none"}, "notes_on_the_results": {"notes": ["Electrons, whose edge lies at the zone-boundary point k = (0, 0.5, −0.5): 6.69 mₑ at 11° from [011], 10.6 at 11° from the normal to the bc plane and 160 at 6° from [01−1], with a harmonic mean of 12.0. Their density-of-states mass, with all bands and valleys, is 10.6 mₑ. At the edge's own wavevector, the next band lies 2.66 eV higher. Among the states within 0.1 eV of the edge, that vertical distance falls to about 2.48 eV."], "on_the_method": {"known_error": "We have no test on bands as narrow as its electrons' and holes', whose masses depend strongly on the functional, and whose real carriers often hop as small polarons."}}, "run_times": {"this_property": ["Our DFT code, r²SCAN single point with band energies, 4 runs (30 atoms, 36 k-points): from 19 s (bands at 91 k-points) to 25 s (bands at 297 k-points) on 16 vCPUs (AMD EPYC), summing to 85 s.", "BoltzTraP2, band interpolation and Boltzmann transport (30 atoms, 4 bands, 348 irreducible k-points): 4 s on 4 vCPUs (AMD EPYC).", "Together these used 23 vCPU-minutes."]}}